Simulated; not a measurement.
{"formula": "MgGa2Se4", "space_group": "R-3m", "property": "dielectric response", "method": {"name": "r²SCAN perturbation theory for the field, and r²SCAN+rVV10 finite displacements for the vibrations, at 0 K", "program": "dft", "known_error": "In our tests against measurements, in r²SCAN, electronic permittivities of main-group and closed-shell compounds were typically 4% too high (65 crystals), and static ones under 20 were 4% off (85, mostly measured at room temperature)."}, "notes": ["In our tests on crystals that have gaps under 1.5 eV and no Pb or Bi, the electronic permittivity was up to 40% off.", "The indices and the reflectance, at normal incidence, hold well below the gap and above the vibrations, and the polarisability is by Clausius and Mossotti's relation. A single permittivity is a mean over directions, and the single index and the reflectance follow from the mean electronic permittivity. The principal indices are listed lowest first, and the birefringence is their spread.", "Tensors have x along a and y in the plane of a and b, and a Born tensor is that of the atom at its site's listed position, with a row for each direction of the field. An element's sites are numbered in the structure's order.", "The listed frequencies are harmonic, at Γ and transverse, with each degenerate set given once. Stability away from Γ wasn't calculated."], "caution": "Some of these results are doubtful; see the notes after them.", "structure": {"cell": {"a": 3.885, "c": 38.583}, "sites": [["Mg", "3a", 0, 0, 0], ["Ga", "6c", 0, 0, 0.237], ["Se", "6c", 0, 0, 0.1243], ["Se", "6c", 0, 0, 0.2968]], "relaxed_in": "r²SCAN+rVV10", "starting_structure": "a calculated one from the Alexandria database"}, "values": {"static_permittivity": 9.57, "electronic_permittivity": 6.31, "ionic_permittivity": 3.26, "refractive_index": 2.51, "principal_refractive_indices": [2.459, 2.539, 2.539], "birefringence": 0.08, "reflectance_below_the_gap": 0.185, "electronic_polarisability_Å3_per_formula_unit": 25.6, "static_permittivity_tensor": [[10.7, 0, 0], [0, 10.7, 0], [0, 0, 7.33]], "electronic_permittivity_tensor": [[6.45, 0, 0], [0, 6.45, 0], [0, 0, 6.05]], "born_charges_e": [{"site": "Mg", "mean": 2.17, "tensor": [[2.31, 0, 0], [0, 2.31, 0], [0, 0, 1.89]]}, {"site": "Ga", "mean": 2.51, "tensor": [[2.74, 0, 0], [0, 2.74, 0], [0, 0, 2.05]]}, {"site": "Se1", "mean": -1.91, "tensor": [[-2.42, 0, 0], [0, -2.42, 0], [0, 0, -0.89]]}, {"site": "Se2", "mean": -1.68, "tensor": [[-1.47, 0, 0], [0, -1.47, 0], [0, 0, -2.11]]}], "infrared_active_frequencies_cm-1": [45, 173, 194, 266, 300, 309], "permittivity_that_each_adds": [0.25, 0.03, 1.77, 0.81, 0.01, 0.39], "other_optical_frequencies_cm-1": [36, 87, 108, 194, 201, 329], "highest_polar_longitudinal_frequency_cm-1": 338}, "measured": ["Measured on MgGa2Se4 (I-4): size of the birefringence 0.048 (at 546 nm, polarizing microscope with Berek compensator)."], "ground_state": {"method": "r²SCAN+rVV10", "program": "dft", "energy_above_hull_meV_per_atom": 11, "magnetic_order": "none"}, "notes_on_the_results": {"notes": ["The least direct gap is only 0.79 eV in r²SCAN+rVV10, whose gaps are usually too narrow, so the electronic permittivity and the figures that grow with it may be too large. In our tests r²SCAN's ε∞ was 7% above measurement in GaAs, but 29% in Cu₂O, whose band edge has d states.", "Of the 3.26 that the ions add to the mean permittivity, 1.77 comes from the vibration at 194 cm⁻¹ (kinetic energy 52% Ga and 48% Se), 0.81 from that at 266 cm⁻¹ (85% Mg and 15% Se) and 0.39 from that at 309 cm⁻¹ (40% Se, 37% Ga and 23% Mg). The lowest vibration that adds 0.1 or more is at 45 cm⁻¹ (71% Se, 19% Ga and 10% Mg), and adds 0.25. The polar vibrations' mean frequency, weighted by what each adds and taken over inverse squares, is 132 cm⁻¹.", "The lowest optical vibration's kinetic energy is 52% Se and 48% Ga, and the highest one's 58% Ga and 42% Se.", "The structure's symmetry forbids piezoelectricity.", "The remaining notes are on the crystal's structure and ground state.", "The crystal lies 11 meV per atom above another structure of this formula, one built by analogy with a form of ZnGa₂Se₄, in space group I-4.", "At its size, the gap in r²SCAN+rVV10 is typically 20 to 40% too narrow, by our tests, and can be under half the real one."]}, "run_times": {"this_property": ["r²SCAN+rVV10 finite-difference Γ-point phonons with their ground state (7 atoms, 256 k-points): 50 s on 16 vCPUs (Intel Xeon).", "r²SCAN DFPT permittivity and Born charges with their ground state (7 atoms, 256 k-points, 800-point k-mesh for the density and further k-points of its own for the field's response): 41 s on 16 vCPUs (AMD EPYC).", "Together these used 24 vCPU-minutes."]}}